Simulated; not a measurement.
{"property": "migration barrier, by several methods", "host": "SnO2", "host_structure": "rutile", "defect": "interstitial S", "charge": 2, "unpaired_electrons": 0, "definition": "The highest point of the lowest path that was found on which the guest can travel without end in at least one direction, counted from the defect's lowest form (a form is a relaxed local minimum), at a fixed charge and spin. As for diffusion in equilibrium, the path needn't pass through that form, though a guest that starts there has to get out of it first. The guest may take a host atom's site while that atom stays beside it (within 3.3 Å for the lowest form, unless the path has a lower one, and about 4.7 Å on the way, or 0.3 Å more in the larger cell). It leaves out the energy to form the defect, and any trapping at others. That path is r²SCAN's, for travel along [0 0 1]. A rough first look in r²SCAN tried the charges +2, 0 and −2, and set aside −2, for which it had no lowest form that held its carriers. This one was taken as the lowest of the rest over part of the gap. It needn't be the stable one at a given Fermi level.", "in_every_method": "The structures are r²SCAN's, in fixed supercells on the host's r²SCAN lattice, and the other methods' values are at those. A method shares the doubts of those that it builds on. There is no zero-point, thermal or spin–orbit term, and the two functionals have no added dispersion term. The values are for supercells with no spin polarisation, and a state with opposite moments on two parts of the defect can be lower. A charged cell has a uniform background, and no correction, which would nearly cancel in a barrier.", "check_against_measurements": "The only measured barriers of interstitials in oxides were of H, Li and He in TiO₂, SnO₂ and In₂O₃. The methods agreed far better with each other than with those. The search can miss a lower form or path, which no later method would mend, and a measured barrier can include trapping or be along a harder direction.", "methods": [{"method": "r²SCAN", "program": "dft", "how": "Plane-wave PAW DFT, on the host's r²SCAN lattice, with the supercell fixed and all atoms free. Forms were relaxed from many starts and joined by climbing-image elastic bands, in r²SCAN at 420 eV, in 72 sites with one mean-value k-point. The search then went on from its low forms and hops in 270 sites with one mean-value k-point. In all it took 74 relaxations and 60 bands in r²SCAN. r²SCAN's barrier is from single points on the deciding structures, at 520 eV with 2×2×2 k-points. Those runs were made earlier, and aren't among the times below.", "known_error": "It missed 5 measured barriers in oxides by 0.42 eV on average (at worst 1.16 too low).", "barrier_eV": 1.29}, {"method": "HSE06", "program": "dft", "how": "r²SCAN's value, plus the change from r²SCAN to HSE06 in self-consistent single points, in 72 sites at 520 eV with one mean-value k-point.", "known_error": "It missed 5 measured barriers in oxides by 0.44 eV on average (at worst 1.17 too low).", "barrier_eV": 1.39}, {"method": "RPA+ on r²SCAN's orbitals", "program": "dft", "how": "r²SCAN's value, plus the change from r²SCAN to exact exchange with random-phase correlation and a local short-range correction, evaluated once on r²SCAN's orbitals. That is for the whole cell of 72 sites at 500 eV, without the cores' correlation, at the one k-point (½, ½, 0).", "known_error": "It missed 5 measured barriers in oxides by 0.47 eV on average (at worst 1.16 too low). Another k-point moved its change by up to 0.24 eV in a test with a small gap, and by 0.03 or less in four others.", "barrier_eV": 1.25, "each_run_with_its_scf": ["14.2 minutes on 32 vCPUs, with 20 GiB", "14.6 minutes on 32 vCPUs, with 20 GiB"]}, {"method": "RPA+ on HSE06's orbitals", "program": "dft", "how": "HSE06's value, plus the change from HSE06 to exact exchange with random-phase correlation and a local short-range correction, evaluated once on HSE06's orbitals. That is for the whole cell of 72 sites at 500 eV, without the cores' correlation, at the one k-point (½, ½, 0).", "known_error": "It missed 5 measured barriers in oxides by 0.47 eV on average (at worst 1.16 too low). Other k-points moved its change by up to 0.05 eV in five hops in Si and Ge.", "barrier_eV": 1.29, "each_run_with_its_scf": ["19.2 minutes on 32 vCPUs, with 28 GiB", "18.1 minutes on 32 vCPUs, with 28 GiB"]}, {"method": "CCSD(T) embedded in RPA+", "program": "dft", "how": "The value in RPA+ on HSE06's orbitals, plus the change when coupled cluster with singles, doubles and perturbative triples replaces it for 70 electrons on and around 1 S, 1 Sn and 7 O, in the same cell and at the same k-point. It keeps about 8 to 11 virtual natural orbitals for each occupied one, with an MP2 correction for more. The rest of the crystal stays in RPA+.", "known_error": "It missed 5 measured barriers in oxides by 0.46 eV on average (at worst 1.13 too low). A larger region or more virtual orbitals moved it by up to 0.03 eV in five simple closed-shell hops.", "barrier_eV": 1.28, "each_run_with_its_scf_and_rpa": ["63.3 minutes on 32 vCPUs, with 38 GiB", "61.1 minutes on 32 vCPUs, with 38 GiB"]}], "warnings_in_those_runs": {"correlation_precision": "With these settings, the correlated method runs partly below double precision."}, "structures": {"about": "r²SCAN's places in the smaller cell, in Å, of the atoms near the change, at the minimum and then at the saddle, where like atoms are paired by nearness. The saddle needn't lie beside the minimum, so the arrows needn't show a single hop, and an atom's periodic image may be nearer to the guest than the place that is shown. A star marks CCSD(T)'s region.", "unit_cell_ang": [[4.76, 0.0, 0.0], [0.0, 4.76, 0.0], [0.0, 0.0, 3.2]], "supercell_ang": [[9.52, 0.0, 0.0], [0.0, 9.52, 0.0], [4.76, 4.76, 9.601]], "atoms": ["S* 0.00 0.00 0.00 → 0.97 -0.38 0.19", "Sn* -2.38 -0.49 -0.15 → -1.61 -0.30 -0.30", "O* 0.33 -1.62 -0.06 → 0.03 -1.78 -0.13", "O* -0.01 0.48 1.62 → -0.09 0.48 1.19", "O* -2.64 1.42 -0.14 → -2.71 1.29 -0.14", "O* -2.13 -1.32 -1.91 → -2.15 -1.26 -1.91", "O* -2.16 -1.29 1.63 → -2.11 -1.14 1.46", "O* -0.11 0.62 -1.96 → -0.46 0.75 -1.76", "O* -4.21 -1.56 -0.14 → -4.27 -1.64 -0.18", "O 2.37 1.40 -0.13 → 2.34 1.37 -0.07", "O 2.69 -1.14 -1.70 → 2.68 -1.19 -1.65", "O 2.71 -1.16 1.43 → 3.05 -1.43 1.52", "Sn 1.29 -2.67 1.53 → 1.37 -2.72 1.54", "Sn 3.62 -0.19 -0.14 → 3.77 -0.26 -0.10", "Sn 1.33 2.18 1.48 → 1.32 2.29 1.49", "O 0.27 2.96 -0.12 → 0.30 3.02 -0.11", "Sn 1.25 2.12 -1.76 → 1.18 2.11 -1.72", "O -2.59 -3.53 -0.14 → -2.58 -3.54 -0.14", "Sn 1.26 -2.63 -1.79 → 1.25 -2.70 -1.81", "Sn -3.54 -2.81 -1.83 → -3.55 -2.73 -1.78", "Sn -3.55 -2.81 1.55 → -3.54 -2.66 1.48", "Sn -1.15 -0.26 -3.39 → -1.16 -0.24 -3.40", "O -4.87 0.63 -1.73 → -4.96 0.67 -1.75", "O -4.88 0.64 1.46 → -4.93 0.70 1.51", "O 0.29 -1.76 3.08 → 0.35 -1.70 3.01"]}, "run_times": ["r²SCAN single point, in the DFT code, 2 runs (73 atoms): 7 to 10 s each on 16 vCPUs (AMD EPYC, Intel Xeon).", "HSE06 single point, in the DFT code, 2 runs (73 atoms): 34 to 35 s each on 16 vCPUs (Intel Xeon).", "RPA+ single point on r²SCAN's orbitals, in the DFT code, 2 runs (73 atoms): 855 to 876 s each on 32 vCPUs (AMD EPYC).", "RPA+ single point on HSE06's orbitals, in the DFT code, 2 runs (73 atoms): 1,087 to 1,156 s each on 32 vCPUs (AMD EPYC).", "CCSD(T) within RPA+ single point on HSE06's orbitals, in the DFT code, 2 runs (73 atoms): 3,671 to 3,803 s each on 32 vCPUs (AMD EPYC)."]}